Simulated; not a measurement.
{"series": "Guests put into the same voids of amorphous Ta₃₆Si₁₄N₅₀, in which only the guest changes", "guest": "Ru", "host": "amorphous Ta₃₆Si₁₄N₅₀", "what": "One extra Ru atom, put in turn into each cell's roomiest void and the roomiest that lies 4.5 Å or more from that, and the lowest way that was found out of the place in which it comes to rest. That can be the site of a host atom, which it has pushed away. These are single hops, often uphill or with neighbours moving too, and not a path across the film.", "method": "Plane-wave PAW DFT in our DFT code, in neutral cells at the host's own lattice, with a Gaussian smearing of 0.1 eV and no vibrational terms. r²SCAN relaxed the atoms to about 0.025 eV/Å, and ran climbing-image elastic bands to 0.06, at the one k-point (¼, ¼, ¼) and without the program's default test that a top has only one unstable direction. Its energies are single points with a search for lower electronic states, on a shifted 2×2×2 mesh, with a smooth cutoff centred on 510 eV, and are extrapolated to no smearing. PBEsol and RPBE have the same structures, scaled to the host's volume in that functional, with no relaxation or search of their own, so a very low barrier can come out negative. They start from r²SCAN's state, or for a foreign guest from V to Ni afresh, with a moment on it.", "search": "The learned potential PET-MAD-S 1.6 let the guest fall, up to six times, to any lower state that it found within 2 Å or behind a barrier under 0.3 eV. It then pulled it in up to 16 directions until it rested in a well 2 Å or more away, and relaxed up to six of those paths. r²SCAN ran up to four of the lowest. From r²SCAN's start, the learned potential PET-MAD then made bands to up to 32 points around the guest, and r²SCAN ran up to three of the lowest. Where r²SCAN met a lower start, both searches proposed again from there, for up to six rounds in all. r²SCAN's lowest band from the last start that moves the guest 1.8 Å or more is given, with any that ends in a well preferred.", "definitions": "The solution energy is the cell's with the guest, less the host's and that of an atom of the guest's element. Where the host relaxed to a lower state once the guest was taken out, that state is the reference (host_settled_by_eV). The barrier is the path's top over its start, and the top over the element is the sum of those two. Any settling of the glass along the path counts in its top and end. An element's reference is its crystal, relaxed in each functional: hexagonal close-packed Ru. A rate is (kT/h) exp(−barrier/kT), with that prefactor assumed, for a guest that is already at the start. It ignores the hop back, and so is no rate of diffusion. Neighbours lie within 0.45 Å of the sum of the two covalent radii. Charges and volumes are Bader's, and are null where the program warned of unstable basins at or beside the guest, and for Be, whose charges proved erratic. Moments are Hirshfeld's, and in a host that is otherwise no magnet a small one on the cell alone may be an artefact. atoms_near lists those within 3.6 Å of the guest, by their x, y and z from it in Å. band is at the one k-point, and gives each image's distance of the guest from its start in Å, and its energy in eV. Of the other bands, an unfinished one was usually stopped as too high, so its top is no saddle, and one to no well ends under 0.05 eV below its top. band's_warnings are the program's own codes. estimated_change_at_a_relaxed_volume_eV comes from the pressures and the bulk modulus, and isn't included in any value.", "lab_check": "This missed its check. It rests on three loose measurements of Cu's activation energy, with a mark of 25% on average. The last probably includes the energy of solution, and our mean top over the element is 58% under it. We found no value that we could use for amorphous Ta–N, Ta–Si–N, Ti–Si–N, W–N or a carbide. In 32 scored cases in metallic glasses the same barrier was on average 53% off, and too low in all. So these single hops' barriers and rates shouldn't be taken for those of long-range diffusion. No solution energy was checked.", "known_errors": "Sites differ, so in nitrides and carbides a case's mean solution energy has a standard error of about 0.24 eV (34% of its typical size), and its mean barrier one of 0.23 eV (18%). In other hosts those are 0.16 eV (26%) and 0.18 eV (16%). A missed path leaves a barrier too high, and a missed site leaves a solution energy too high and usually its barrier too low. A settling of the glass that no run exposed counts as binding, and leaves a solution energy too low. The later rounds of the search lowered the first round's top by over 0.1 eV in 161 of 791 voids. In 5% of hops the motion across the top is chiefly the host's, so the barrier of the guest's own step may differ. In 15 cases, a search twice as hard from another seed moved 90 solution energies by a mean of 0.24 eV (31% of their mean size): 22 down and 14 up by over 0.1 eV, and at worst by 2.0. It moved 88 barriers by a mean of 0.29 eV (22% of their mean size): 22 down and 24 up by over 0.1 eV, and at worst by 2.5. It moved those 15 cases' mean barriers by a mean of 0.16 eV (12% of their mean size). Going from the one k-point to the mesh moved 1309 barriers of voids and vacancies by a mean of 0.05 eV (5% of their mean size), and a 3×3×3 mesh then moved 16 voids' barriers by a mean of 0.02 eV (1% of their mean size). VASP's r²SCAN, on the same structures, differed from 23 barriers by a mean of 0.005 eV (0.5% of their mean size). The test of a top's order left 13 voids' barriers unchanged, 12 of them in metallic glasses. Three more, in trial cells of nitrides, gave no comparison, as the repeat found a lower start. No larger cell was tried.", "the_host": {"cells": "3 periodic cells with no surface, chosen from four or five for a low energy and no strong Bragg peak, though so small a cell can be partly ordered or demixed. Learned potentials quenched them from the melt (NEP89, under 1 GPa, at about 500 K/ps; PET-MAD-S 1.6 at about 200 K/ps), with springs to keep hot anions from pairing. The learned PET-MAD-S 1.6 annealed each briefly and kept whichever of 320 or more local disturbances, swaps of unlike atoms among them, lowered it, and r²SCAN relaxed it to about zero stress. Such a glass can still settle further, and a deposited film can be more porous, less pure or crystalline.", "atoms_in_a_cell": {"N": 56, "Si": 16, "Ta": 40}, "in_r²SCAN_without_spin": {"density_g_cm3": 10.23, "one_cell's_rough_bulk_modulus_GPa": 190, "states_at_the_Fermi_level_per_eV_and_atom": 0.2}}, "over_the_voids": {"solution_energy_eV": {"count": 6, "mean": {"r²SCAN": 0.47, "PBEsol": 0.33, "RPBE": 0.58}, "r²SCAN's_range": [-0.23, 1.02], "r²SCAN's_standard_error": 0.21, "methods'_agreement_beyond_0.05_eV": {"on_each_member's_sign": {"agree": 5, "disagree": 1}, "on_each_pair's_order": {"agree": 13, "disagree": 2}}}, "barrier_eV": {"count": 6, "mean": {"r²SCAN": 1.38, "PBEsol": 1.29, "RPBE": 1.29}, "r²SCAN's_range": [0.85, 1.84], "r²SCAN's_standard_error": 0.18, "methods'_agreement_beyond_0.05_eV": {"on_each_member's_sign": {"agree": 6, "disagree": 0}, "on_each_pair's_order": {"agree": 11, "disagree": 3, "too_close_to_tell": 1}}}, "top_over_the_element_eV": {"count": 6, "mean": {"r²SCAN": 1.84, "PBEsol": 1.62, "RPBE": 1.86}, "r²SCAN's_range": [1.3, 2.82], "r²SCAN's_standard_error": 0.21, "methods'_agreement_beyond_0.05_eV": {"on_each_member's_sign": {"agree": 6, "disagree": 0}, "on_each_pair's_order": {"agree": 8, "disagree": 4, "too_close_to_tell": 3}}}}, "voids": [{"cell": 1, "barrier_eV": {"r²SCAN": 0.89, "PBEsol": 1.02, "RPBE": 0.59}, "end_over_start_eV": {"r²SCAN": -0.09, "PBEsol": 0.39, "RPBE": 0.07}, "barrier_in_VASP_on_the_same_structures_eV": {"r²SCAN": 0.88}, "log10_of_the_hop's_rate_per_s": {"100 °C": {"r²SCAN": 0.9, "PBEsol": -0.9, "RPBE": 5.0, "spread": 5.9}, "400 °C": {"r²SCAN": 6.5, "PBEsol": 5.5, "RPBE": 8.8, "spread": 3.3}}, "host_settled_by_eV": {"r²SCAN": 0.18}, "in_r²SCAN": {"start's_distance_from_the_void_Å": 0.2, "at_the_start": {"neighbours": {"N": {"count": 3, "shortest_Å": 2.11, "mean_Å": 2.25}, "Si": {"count": 2, "shortest_Å": 2.38, "mean_Å": 2.51}, "Ta": {"count": 6, "shortest_Å": 2.75, "mean_Å": 3.07}}, "charge_e": -0.29, "volume_Å³": 17.5, "moment_μB": 0.0}, "host_atoms_displaced_over_1_Å_at_the_start": {}, "rise_in_the_cell's_pressure_on_insertion_GPa": 0.75, "estimated_change_at_a_relaxed_volume_eV": {"solution_energy": 0.02, "barrier": -0.1}, "at_the_top": {"neighbours": {"N": {"count": 4, "shortest_Å": 2.11, "mean_Å": 2.27}, "Ta": {"count": 7, "shortest_Å": 2.48, "mean_Å": 2.88}}, "charge_e": -0.01, "volume_Å³": 16.5, "moment_μB": 0.0, "atoms_near": "N 0.70 -1.49 -1.33; N 2.03 1.02 0.10; N -0.41 2.16 0.66; N -0.28 -0.30 2.38; Ta -1.00 1.18 -1.95; Ta 0.99 1.30 2.00; Ta 1.82 -0.01 -2.02; Ta -2.80 -0.36 0.04; Ta 1.13 2.72 -0.59; N -2.12 -2.03 -0.90; Ta 2.96 -0.62 0.91; N 1.12 1.92 -2.36; Si -1.91 0.07 2.73; Si 1.53 -2.89 -0.79; Ta -1.11 -1.76 -2.66; N -2.74 1.21 1.60; N -0.41 -0.01 -3.47"}, "moving_most_across_the_top": "the guest", "at_the_end": {"neighbours": {"N": {"count": 3, "shortest_Å": 2.1, "mean_Å": 2.15}, "Ta": {"count": 8, "shortest_Å": 2.59, "mean_Å": 2.93}}, "charge_e": -0.08, "volume_Å³": 16.9, "moment_μB": 0.0}, "jump_Å": 2.11, "neighbours_left_behind": 6, "other_atoms_that_moved_over_1_Å": ["Ta 1.8", "Ta 1.3", "N 1.2", "Si 1.2", "N 1.1"], "band": [[0.0, 0.0], [0.7, 0.43], [0.9, 0.88], [1.0, 0.46], [1.0, 0.17], [1.6, 0.97], [2.0, 0.66], [1.9, 0.36], [2.0, 0.32], [2.1, 0.22], [2.1, 0.02]], "other_bands'_tops_eV": ["1.32", "2.00 (unfinished)", "2.16 (unfinished)", "2.23 (unfinished)"], "moved_with_spin": false, "rise_in_the_cell's_pressure_from_start_to_top_GPa": 2.47}}, {"cell": 1, "solution_energy_eV": {"r²SCAN": 0.9, "PBEsol": 0.49, "RPBE": 1.02}, "barrier_eV": {"r²SCAN": 0.85, "PBEsol": 0.97, "RPBE": 0.86}, "top_over_the_element_eV": {"r²SCAN": 1.75, "PBEsol": 1.45, "RPBE": 1.88}, "end_over_start_eV": {"r²SCAN": 0.69, "PBEsol": 0.78, "RPBE": 0.69}, "log10_of_the_hop's_rate_per_s": {"100 °C": {"r²SCAN": 1.4, "PBEsol": -0.2, "RPBE": 1.3, "spread": 1.6}, "400 °C": {"r²SCAN": 6.8, "PBEsol": 5.9, "RPBE": 6.7, "spread": 0.9}}, "in_r²SCAN": {"start's_distance_from_the_void_Å": 1.4, "at_the_start": {"neighbours": {"N": {"count": 3, "shortest_Å": 2.01, "mean_Å": 2.09}, "Si": {"count": 2, "shortest_Å": 2.3, "mean_Å": 2.48}, "Ta": {"count": 6, "shortest_Å": 2.54, "mean_Å": 3.07}}, "charge_e": -0.26, "volume_Å³": 18.1, "moment_μB": 0.0}, "host_atoms_displaced_over_1_Å_at_the_start": {}, "rise_in_the_cell's_pressure_on_insertion_GPa": 0.28, "estimated_change_at_a_relaxed_volume_eV": {"solution_energy": -0.01, "barrier": 0.02}, "at_the_top": {"neighbours": {"N": {"count": 3, "shortest_Å": 2.14, "mean_Å": 2.2}, "Si": {"count": 2, "shortest_Å": 2.27, "mean_Å": 2.55}, "Ta": {"count": 4, "shortest_Å": 2.59, "mean_Å": 2.71}}, "charge_e": -0.39, "volume_Å³": 16.5, "moment_μB": 0.0, "atoms_near": "N -1.30 1.52 -0.76; N 1.63 -1.26 0.68; Si 1.96 1.15 0.08; N -1.38 -1.54 1.02; Ta 0.21 -2.56 0.29; Ta -0.84 1.98 1.53; Ta 0.34 1.53 -2.16; Si -2.27 0.36 -1.63; Ta 2.28 -1.23 -1.40; N -0.73 0.28 2.90; N 0.44 -2.42 -1.76; Si -2.13 -0.60 2.33; N -1.39 -0.36 -2.89; N 0.83 2.94 1.10; Si 0.01 -1.29 -3.01; N 1.25 -0.01 -3.05; N -3.21 -0.63 -0.62"}, "moving_most_across_the_top": "Si, 2.3 Å from the guest", "at_the_end": {"neighbours": {"N": {"count": 3, "shortest_Å": 2.12, "mean_Å": 2.2}, "Si": {"count": 2, "shortest_Å": 2.24, "mean_Å": 2.5}, "Ta": {"count": 4, "shortest_Å": 2.58, "mean_Å": 2.72}}, "charge_e": -0.47, "volume_Å³": 16.7, "moment_μB": 0.0}, "jump_Å": 2.05, "neighbours_left_behind": 6, "other_atoms_that_moved_over_1_Å": [], "band": [[0.0, 0.0], [0.1, 0.06], [0.4, 0.42], [0.7, 0.93], [1.2, 0.85], [1.3, 0.76], [1.6, 0.63], [1.7, 0.83], [1.9, 0.95], [2.0, 0.85]], "other_bands'_tops_eV": ["1.17", "1.79 (unfinished)", "2.01 (unfinished)"], "moved_with_spin": false, "rise_in_the_cell's_pressure_from_start_to_top_GPa": -1.03}}, {"cell": 2, "doubts": ["Some of these results are doubtful; see the notes after them."], "solution_energy_eV": {"r²SCAN": -0.23, "PBEsol": -0.06, "RPBE": -0.08}, "barrier_eV": {"r²SCAN": 1.53, "PBEsol": 1.37, "RPBE": 1.49}, "top_over_the_element_eV": {"r²SCAN": 1.3, "PBEsol": 1.31, "RPBE": 1.42}, "end_over_start_eV": {"r²SCAN": 0.57, "PBEsol": 0.56, "RPBE": 0.65}, "log10_of_the_hop's_rate_per_s": {"100 °C": {"r²SCAN": -7.8, "PBEsol": -5.7, "RPBE": -7.3, "spread": 2.1}, "400 °C": {"r²SCAN": 1.7, "PBEsol": 2.9, "RPBE": 2.0, "spread": 1.2}}, "host_settled_by_eV": {"r²SCAN": 1.1}, "in_r²SCAN": {"start's_distance_from_the_void_Å": 2.1, "at_the_start": {"neighbours": {"N": {"count": 1, "shortest_Å": 1.99, "mean_Å": 1.99}, "Si": {"count": 2, "shortest_Å": 2.24, "mean_Å": 2.24}, "Ta": {"count": 5, "shortest_Å": 2.4, "mean_Å": 2.88}}, "charge_e": null, "moment_μB": 0.0, "atoms_near": "N -0.42 0.84 1.76; Si -0.34 -0.30 -2.19; Si 1.75 0.96 -1.01; Ta 1.03 -2.17 0.17; Ta 1.22 2.13 1.42; Ta 1.13 -0.47 2.56; Ta -1.72 -0.68 2.29; N -0.05 -2.37 2.09; N -1.96 -1.06 -2.25; N 3.08 -0.20 -0.98; N -3.14 0.07 1.06; Ta -3.22 -0.96 -0.56; N 2.60 -1.77 1.59; N 2.72 0.90 2.16"}, "host_atoms_displaced_over_1_Å_at_the_start": {"N": 3}, "rise_in_the_cell's_pressure_on_insertion_GPa": 2.18, "estimated_change_at_a_relaxed_volume_eV": {"solution_energy": 0.0, "barrier": 0.02}, "at_the_top": {"neighbours": {"N": {"count": 3, "shortest_Å": 2.46, "mean_Å": 2.5}, "Si": {"count": 2, "shortest_Å": 2.25, "mean_Å": 2.3}, "Ta": {"count": 4, "shortest_Å": 2.45, "mean_Å": 2.9}}, "charge_e": -0.73, "volume_Å³": 19.0, "moment_μB": 0.0, "atoms_near": "Si 2.07 -0.86 -0.09; Si 0.02 -2.18 -0.90; Ta -0.03 0.69 -2.35; N -0.01 -0.92 2.28; N 0.69 2.06 1.19; N -1.51 2.02 -0.41; Ta 1.64 0.40 2.15; Ta 2.28 1.80 -0.40; N -1.86 -0.05 -2.62; N 0.88 2.63 -1.70; Si -2.20 2.17 1.20; Ta -3.13 0.95 -1.16; N -1.59 -2.76 -1.49"}, "moving_most_across_the_top": "Si, 2.2 Å from the guest", "at_the_end": {"neighbours": {"N": {"count": 3, "shortest_Å": 2.27, "mean_Å": 2.41}, "Si": {"count": 2, "shortest_Å": 2.31, "mean_Å": 2.39}, "Ta": {"count": 4, "shortest_Å": 2.46, "mean_Å": 2.84}}, "charge_e": -0.5, "volume_Å³": 18.4, "moment_μB": 0.0}, "jump_Å": 2.0, "neighbours_left_behind": 4, "other_atoms_that_moved_over_1_Å": ["Si 1.2"], "band": [[0.0, 0.0], [0.3, 0.2], [1.0, 0.6], [1.7, 1.17], [1.9, 1.51], [1.9, 0.88], [2.0, 0.43]], "other_bands'_tops_eV": ["1.75", "1.79", "2.62 (unfinished)", "2.64 (unfinished)", "2.18 (unfinished)", "2.19 (unfinished)"], "moved_with_spin": false, "rise_in_the_cell's_pressure_from_start_to_top_GPa": -0.67}, "notes_on_the_results": {"doubts": ["The host settled by 1.1 eV around this guest, so its cell is no longer quite the one that other guests met."]}}, {"cell": 2, "doubts": ["Some of these results are doubtful; see the notes after them."], "solution_energy_eV": {"r²SCAN": 1.02, "PBEsol": 1.09, "RPBE": 1.09}, "barrier_eV": {"r²SCAN": 1.8, "PBEsol": 1.57, "RPBE": 1.78}, "top_over_the_element_eV": {"r²SCAN": 2.82, "PBEsol": 2.66, "RPBE": 2.87}, "end_over_start_eV": {"r²SCAN": 1.43, "PBEsol": 1.02, "RPBE": 1.44}, "log10_of_the_hop's_rate_per_s": {"100 °C": {"r²SCAN": -11.5, "PBEsol": -8.3, "RPBE": -11.1, "spread": 3.2}, "400 °C": {"r²SCAN": -0.3, "PBEsol": 1.4, "RPBE": -0.2, "spread": 1.7}}, "host_settled_by_eV": {"r²SCAN": 0.96}, "in_r²SCAN": {"start's_distance_from_the_void_Å": 2.3, "at_the_start": {"neighbours": {"N": {"count": 3, "shortest_Å": 2.02, "mean_Å": 2.09}, "Si": {"count": 1, "shortest_Å": 2.34, "mean_Å": 2.34}, "Ta": {"count": 6, "shortest_Å": 2.57, "mean_Å": 2.83}}, "charge_e": -0.12, "volume_Å³": 15.9, "moment_μB": 0.0, "atoms_near": "N -0.95 -1.69 -0.57; N 0.77 1.86 -0.54; N -1.60 0.94 -1.14; Si 2.11 -0.32 0.95; Ta -0.90 2.32 0.62; Ta -0.80 -0.32 -2.47; Ta 0.25 -2.69 0.67; Ta 0.23 -0.49 2.77; Ta 1.99 0.85 -1.81; N -0.24 1.56 2.46; N 1.03 -1.37 -2.44; Si -2.66 -1.84 -0.77; Ta 2.68 -1.80 -0.89; N 2.82 1.30 1.29; N -0.76 -2.21 2.51; Si -3.25 1.01 -0.60; N 0.52 1.29 -3.24; N -2.95 1.77 0.91"}, "host_atoms_displaced_over_1_Å_at_the_start": {"Ta": 1}, "rise_in_the_cell's_pressure_on_insertion_GPa": 2.7, "estimated_change_at_a_relaxed_volume_eV": {"solution_energy": -0.22, "barrier": 0.16}, "at_the_top": {"neighbours": {"N": {"count": 3, "shortest_Å": 2.06, "mean_Å": 2.21}, "Si": {"count": 2, "shortest_Å": 2.68, "mean_Å": 2.84}, "Ta": {"count": 6, "shortest_Å": 2.42, "mean_Å": 3.03}}, "charge_e": 0.14, "volume_Å³": 15.4, "moment_μB": 0.0}, "moving_most_across_the_top": "the guest", "at_the_end": {"neighbours": {"N": {"count": 3, "shortest_Å": 2.18, "mean_Å": 2.2}, "Si": {"count": 1, "shortest_Å": 2.9, "mean_Å": 2.9}, "Ta": {"count": 7, "shortest_Å": 2.59, "mean_Å": 3.0}}, "charge_e": 0.23, "volume_Å³": 14.9, "moment_μB": 0.0}, "jump_Å": 2.45, "neighbours_left_behind": 6, "other_atoms_that_moved_over_1_Å": [], "band": [[0.0, 0.0], [0.4, 0.71], [0.1, 0.12], [0.1, 0.03], [0.5, 0.41], [0.9, 1.28], [1.0, 1.52], [1.3, 1.69], [1.6, 1.75], [2.2, 1.57], [2.5, 1.38]], "other_bands'_tops_eV": ["1.94 (unfinished)", "2.65 (unfinished)", "3.88 (unfinished)", "4.66 (unfinished)"], "moved_with_spin": false, "rise_in_the_cell's_pressure_from_start_to_top_GPa": -1.5}, "notes_on_the_results": {"doubts": ["The host settled by 1.0 eV around this guest, so its cell is no longer quite the one that other guests met."]}}, {"cell": 3, "solution_energy_eV": {"r²SCAN": 0.01, "PBEsol": -0.29, "RPBE": 0.13}, "barrier_eV": {"r²SCAN": 1.84, "PBEsol": 1.87, "RPBE": 1.62}, "top_over_the_element_eV": {"r²SCAN": 1.85, "PBEsol": 1.58, "RPBE": 1.75}, "end_over_start_eV": {"r²SCAN": 0.96, "PBEsol": 1.03, "RPBE": 0.87}, "log10_of_the_hop's_rate_per_s": {"100 °C": {"r²SCAN": -11.9, "PBEsol": -12.4, "RPBE": -9.0, "spread": 3.4}, "400 °C": {"r²SCAN": -0.6, "PBEsol": -0.8, "RPBE": 1.0, "spread": 1.8}}, "in_r²SCAN": {"start's_distance_from_the_void_Å": 1.8, "at_the_start": {"neighbours": {"N": {"count": 3, "shortest_Å": 2.03, "mean_Å": 2.09}, "Si": {"count": 1, "shortest_Å": 2.43, "mean_Å": 2.43}, "Ta": {"count": 7, "shortest_Å": 2.68, "mean_Å": 2.8}}, "charge_e": -0.27, "volume_Å³": 16.8, "moment_μB": 0.0, "atoms_near": "N -1.18 0.95 1.35; N 0.86 -1.02 -1.58; N 0.81 1.82 -0.86; Si 2.11 -0.10 1.19; Ta 2.27 0.39 -1.36; Ta 1.06 -2.46 -0.10; Ta -2.44 1.13 -0.35; Ta 0.78 2.30 1.24; Ta -0.98 -1.50 -2.13; Ta -0.08 -0.16 2.86; N -2.65 -0.55 -1.53; Ta -0.50 1.99 -2.39; N -0.84 0.21 -3.32"}, "host_atoms_displaced_over_1_Å_at_the_start": {}, "rise_in_the_cell's_pressure_on_insertion_GPa": 1.05, "estimated_change_at_a_relaxed_volume_eV": {"solution_energy": -0.03, "barrier": -0.01}, "at_the_top": {"neighbours": {"N": {"count": 2, "shortest_Å": 2.01, "mean_Å": 2.07}, "Si": {"count": 1, "shortest_Å": 2.39, "mean_Å": 2.39}, "Ta": {"count": 6, "shortest_Å": 2.49, "mean_Å": 3.09}}, "charge_e": -0.19, "volume_Å³": 18.2, "moment_μB": 0.0, "atoms_near": "N 0.75 1.58 0.99; N -0.99 0.11 -1.88; Si -1.37 -0.90 1.75; Ta -1.03 2.05 -0.98; Ta 0.66 -0.87 -2.54; N 2.31 -0.22 -1.78; N -0.23 -0.45 3.04; N -0.84 -2.51 -1.58; Si -0.21 -3.16 -0.03; Ta 2.68 -1.63 -0.39; Ta 1.68 0.59 2.64; N 1.32 -2.79 0.84; Si -3.16 0.77 -0.21; Ta -2.56 -1.23 -1.82; Ta -0.23 2.84 2.11"}, "moving_most_across_the_top": "the guest", "at_the_end": {"neighbours": {"N": {"count": 3, "shortest_Å": 2.12, "mean_Å": 2.13}, "Si": {"count": 2, "shortest_Å": 2.4, "mean_Å": 2.42}, "Ta": {"count": 6, "shortest_Å": 2.63, "mean_Å": 3.16}}, "charge_e": -0.06, "volume_Å³": 17.7, "moment_μB": 0.0}, "jump_Å": 2.36, "neighbours_left_behind": 7, "other_atoms_that_moved_over_1_Å": [], "band": [[0.0, 0.0], [0.4, 0.41], [1.0, 1.27], [1.6, 1.09], [1.6, 0.88], [1.7, 1.28], [1.8, 1.79], [2.2, 1.02], [2.6, 0.55], [2.4, 0.73], [2.4, 0.84]], "band's_warnings": ["neb_end_point"], "other_bands'_tops_eV": ["1.94", "1.96 (unfinished)", "2.30 (unfinished)", "2.48 (unfinished)", "2.25 (unfinished)"], "moved_with_spin": false, "rise_in_the_cell's_pressure_from_start_to_top_GPa": 0.1}}, {"cell": 3, "solution_energy_eV": {"r²SCAN": 0.36, "PBEsol": 0.22, "RPBE": 0.32}, "barrier_eV": {"r²SCAN": 1.36, "PBEsol": 0.96, "RPBE": 1.39}, "top_over_the_element_eV": {"r²SCAN": 1.72, "PBEsol": 1.18, "RPBE": 1.71}, "end_over_start_eV": {"r²SCAN": 1.27, "PBEsol": 0.86, "RPBE": 1.32}, "log10_of_the_hop's_rate_per_s": {"100 °C": {"r²SCAN": -5.5, "PBEsol": 0.0, "RPBE": -5.8, "spread": 5.8}, "400 °C": {"r²SCAN": 2.9, "PBEsol": 6.0, "RPBE": 2.8, "spread": 3.2}}, "in_r²SCAN": {"start's_distance_from_the_void_Å": 2.6, "at_the_start": {"neighbours": {"N": {"count": 2, "shortest_Å": 2.19, "mean_Å": 2.28}, "Si": {"count": 2, "shortest_Å": 2.3, "mean_Å": 2.58}, "Ta": {"count": 5, "shortest_Å": 2.41, "mean_Å": 2.86}}, "charge_e": -0.58, "volume_Å³": 18.4, "moment_μB": 0.0}, "host_atoms_displaced_over_1_Å_at_the_start": {}, "rise_in_the_cell's_pressure_on_insertion_GPa": 2.19, "estimated_change_at_a_relaxed_volume_eV": {"solution_energy": -0.12, "barrier": 0.12}, "at_the_top": {"neighbours": {"N": {"count": 4, "shortest_Å": 2.11, "mean_Å": 2.37}, "Si": {"count": 3, "shortest_Å": 2.57, "mean_Å": 2.62}, "Ta": {"count": 4, "shortest_Å": 2.49, "mean_Å": 2.83}}, "charge_e": -0.12, "volume_Å³": 16.5, "moment_μB": 0.0, "cell's_moment_μB": 0.3, "atoms_near": "N 0.32 1.65 1.27; N 1.30 -0.95 1.58; Ta 1.32 2.03 -0.61; N 0.22 -2.42 -0.71; N -2.16 -1.27 -0.57; Si -1.28 2.20 0.36; Si 1.63 -1.52 -1.32; Si 1.37 0.62 2.23; Ta -2.26 0.83 -1.55; Ta -1.13 -2.50 0.95; N -1.28 -1.27 2.37; Ta -1.12 -1.86 -2.18; Si -0.02 0.54 -3.06; N 0.88 -1.01 -2.89; N 3.07 -1.00 -0.49; N 1.04 1.90 -2.65"}, "moving_most_across_the_top": "the guest", "at_the_end": {"neighbours": {"N": {"count": 3, "shortest_Å": 2.13, "mean_Å": 2.18}, "Si": {"count": 3, "shortest_Å": 2.46, "mean_Å": 2.62}, "Ta": {"count": 4, "shortest_Å": 2.53, "mean_Å": 2.84}}, "charge_e": -0.04, "volume_Å³": 16.1, "moment_μB": 0.0, "cell's_moment_μB": 0.3}, "jump_Å": 2.97, "neighbours_left_behind": 7, "other_atoms_that_moved_over_1_Å": [], "band": [[0.0, 0.0], [0.1, 0.13], [0.4, 0.69], [0.6, 0.96], [0.9, 0.6], [1.2, 0.63], [1.8, 0.1], [1.9, 0.37], [2.3, 0.96], [2.8, 1.43], [3.0, 1.37]], "other_bands'_tops_eV": ["1.43", "1.90", "1.90 (unfinished)", "1.90 (unfinished)", "4.19 (unfinished)"], "moved_with_spin": false, "rise_in_the_cell's_pressure_from_start_to_top_GPa": -2.5}}], "run_times": ["a search for paths on the learned potential PET-MAD-S 1.6 (113 atoms): 3,191 s on 16 vCPUs (AMD EPYC).", "r²SCAN relaxations and elastic bands in our DFT code, for a guest in a void, 17 runs (113 atoms): 58 to 147 s each on one H200.", "searches for saddles and their ends with the learned potential PET-MAD, and not DFT, 8 runs (113 atoms): 1,962 to 5,658 s each on 16 vCPUs (AMD EPYC, Intel Xeon).", "searches for lower electronic states, and single points in r²SCAN, PBEsol and RPBE, in our DFT code, 11 runs (112 to 113 atoms): 36 to 146 s each on one H200.", "a search for paths on the learned potential PET-MAD-S 1.6, 3 runs (113 atoms): 968 to 4,644 s each on 4 vCPUs (AMD EPYC, Intel Xeon).", "r²SCAN relaxation of an element's crystal in our DFT code (2 atoms): 12 s on 8 vCPUs (AMD EPYC).", "PBEsol relaxation of an element's crystal in our DFT code (2 atoms): 9 s on 8 vCPUs (AMD EPYC).", "RPBE relaxation of an element's crystal in our DFT code (2 atoms): 8 s on 8 vCPUs (AMD EPYC).", "searches for lower electronic states, and single points in r²SCAN, PBEsol and RPBE, in our DFT code (112 atoms): 43 s on one H100."]}